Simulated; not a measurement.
{"reaction": "Pb(NEtMe)4 → PbH(NEtMe)3 + MeN=CHMe", "what": "β-Hydride elimination from NEtMe in tetrakis(ethylmethylamido)lead, in the gas", "ligands": {"NEtMe": "ethylmethylamido"}, "about": "Each species is calculated as one uncharged molecule in vacuum, in its lowest form found, whatever its form in a real solid, liquid or vapour. Molecules are chosen to fill series, and some have never been made.", "series": ["β-Hydride elimination from NEtMe in M(NEtMe)4, in the gas", "β-Hydride elimination from X in PbX4, in the gas"], "method": {"program": "The DFT code, in Gaussian basis sets, with all electrons and scalar relativity (X2C).", "structures": "Shapes, conformers and spins were searched with the learned potential OrbMol-v2. The lowest few of each spin were then relaxed in PBE0-D3(BJ), which also gave the harmonic vibrations. That used x2c-TZVPPall on C and H, and the energies' basis on other atoms.", "energies": "Single points on those structures, each with a search for lower electronic states, in x2c-TZVPPall (quadruple zeta from K on) with added diffuse functions, and with no counterpoise correction. Open shells are unrestricted, and so is a singlet where that lowers it. Each species has the spin that is lowest in ωB97M-V, which is the main method. ωB97M(2) is a double hybrid.", "thermal_terms": "An ideal gas at 1 bar, of rigid rotors with PBE0-D3(BJ)'s unscaled harmonic vibrations. The entropy of modes under about 100 cm⁻¹ is damped by Grimme's formula. Only one conformer counts, so entropies and free energies of floppy molecules are rough. All the methods share these terms, and the spin–orbit shift.", "charges_and_bond_orders": "Intrinsic charges and spin populations come from the DFT code's own form of intrinsic atomic orbitals, and bond orders are Wiberg–Mayer indices in similar orbitals.", "spin_orbit_coupling": "Its shift is that of self-consistent two-component PBE0, in a triple-zeta basis with spin–orbit core potentials on heavy atoms. A light degenerate radical has its first-order lowering instead, and a free F, Cl or Br atom has its hydride's shift plus that lowering (an atom's from the DFT code's built-in PBE atom)."}, "check_against_measurements": "This kind of step is unchecked, as the check had no such case. On 16 measured enthalpies of reductive elimination (of H2, CH4, SiH4 or a halogen, mostly from groups 13 and 14), ωB97M-V is off by a mean of 11 kJ/mol (3.7%), and passes the marks that were set beforehand.", "check_of_the_search": "Of 139 random reactions that were searched again, with 2.5 times the effort and other random starts, 0 of 263 species and 2 of 32 saddles came out over 4 kJ/mol lower. The largest fall in a barrier was 41 kJ/mol (13%). The reaction enthalpies moved by a mean of 0.1 kJ/mol (0.04%). That leaves out 1 whose repeat hadn't ended.", "products_less_reactants": {"enthalpy_at_298_K_kJ_per_mol": {"ωB97M-V": 51.7, "PBE0-D3(BJ)": 59.8, "r²SCAN-D4": 57.7, "ωB97M(2)": 59.1}, "agreement": "The 4 values agree on its sign. They span 8 kJ/mol, or 16% of ωB97M-V's.", "its_parts_kJ_per_mol": {"ωB97M-V electronic energy": 72.3, "spin–orbit shift": -1.6, "PBE0-D3(BJ) zero-point energy": -19.4, "heating to 298 K": 0.4}, "PBE0-D3(BJ)_entropy_at_298_K_J_per_mol_K": 187, "ωB97M-V_Gibbs_energy_at_1_bar_kJ_per_mol": {"298 K": -4, "500 K": -44, "700 K": -85}, "D3(BJ)_dispersion's_part_of_PBE0's_value_kJ_per_mol": 26.1}, "barrier": {"path": "One step, in the reactant's spin, in which a hydrogen moves from the ligand's β carbon to the centre, through a four-membered ring. No other mechanism was searched, and one may be faster.", "no_result": "The learned potential OrbMol-v2 found a saddle point, but neither PBE0-D3(BJ) nor ωB97M-V gave one from it that joins these reactants and products. That doesn't show that there is none."}, "species": [{"species": "Pb(NEtMe)4", "name": "tetrakis(ethylmethylamido)lead", "formula": "C12H32N4Pb", "spin": "singlet", "starts_relaxed": {"by the learned potential": 48, "by DFT, until clearly higher": 2}, "in_PBE0-D3(BJ)": {"bonds_to_the_centre": [{"ligand": "NEtMe", "count": 2, "distances_Å": {"Pb–N": 2.141}, "bond_order": 0.75, "relaxed_force_constant_N_per_m": 190, "ligand's_intrinsic_charge_e": -0.33}, {"ligand": "NEtMe", "count": 1, "distances_Å": {"Pb–N": 2.127}, "bond_order": 0.77, "relaxed_force_constant_N_per_m": 203, "ligand's_intrinsic_charge_e": -0.31}, {"ligand": "NEtMe", "count": 1, "distances_Å": {"Pb–N": 2.171}, "bond_order": 0.69, "relaxed_force_constant_N_per_m": 169, "ligand's_intrinsic_charge_e": -0.31}], "angles_degrees": {"N–Pb–N": [104, 110, 114, 115]}, "centre's_charge_e": {"intrinsic": 1.25, "Bader": 1.7}, "dipole_moment_D": 1.0, "highest_filled_level_eV": -5.68, "orbital_gap_eV": 4.28, "zero_point_energy_kJ_per_mol": 1152.8, "entropy_at_298_K_J_per_mol_K": 714, "strongest_harmonic_infrared_bands_[cm⁻¹,km/mol]": [[1011, 120], [2920, 98], [2935, 119], [2940, 86], [2952, 332]], "atoms_Å": "Pb 0.000 0.000 0.000; C 0.430 2.764 -3.345; C -0.266 1.685 -2.530; N 0.677 0.803 -1.866; C 1.268 -0.168 -2.759; H 1.080 3.361 -2.704; H 1.040 2.339 -4.144; H -0.306 3.426 -3.808; H -0.950 1.120 -3.188; H -0.894 2.163 -1.773; H 1.926 -0.847 -2.212; H 0.527 -0.780 -3.300; H 1.888 0.328 -3.514; C -3.492 1.950 1.721; C -2.234 1.096 1.754; N -1.251 1.534 0.778; C -0.507 2.700 1.208; H -3.949 1.912 0.731; H -3.278 2.994 1.955; H -4.217 1.589 2.454; H -1.819 1.101 2.775; H -2.509 0.059 1.540; H -1.181 3.555 1.334; H 0.229 2.982 0.452; H 0.029 2.555 2.159; C -3.050 -0.757 -1.296; C -2.021 -1.865 -1.321; N -1.135 -1.842 -0.173; C -0.269 -3.004 -0.166; H -2.589 0.235 -1.298; H -3.674 -0.830 -0.404; H -3.696 -0.817 -2.173; H -2.541 -2.834 -1.305; H -1.472 -1.842 -2.279; H 0.418 -2.970 0.681; H 0.329 -3.130 -1.083; H -0.878 -3.910 -0.055; C 0.488 -1.075 3.071; C 1.784 -1.083 2.290; N 1.778 -0.152 1.189; C 3.016 -0.167 0.446; H 0.559 -1.725 3.944; H -0.353 -1.437 2.469; H 0.254 -0.065 3.414; H 2.019 -2.114 1.970; H 2.606 -0.791 2.961; H 3.289 -1.160 0.052; H 3.838 0.155 1.099; H 2.965 0.533 -0.390"}}, {"species": "PbH(NEtMe)3", "name": "tris(ethylmethylamido)hydridolead", "formula": "C9H25N3Pb", "spin": "singlet", "starts_relaxed": {"by the learned potential": 72, "by DFT, until clearly higher": 2}, "in_PBE0-D3(BJ)": {"bonds_to_the_centre": [{"ligand": "H", "count": 1, "distances_Å": {"Pb–H": 1.766}, "bond_order": 0.85, "relaxed_force_constant_N_per_m": 181, "ligand's_intrinsic_charge_e": -0.12}, {"ligand": "NEtMe", "count": 1, "distances_Å": {"Pb–N": 2.152}, "bond_order": 0.75, "relaxed_force_constant_N_per_m": 189, "ligand's_intrinsic_charge_e": -0.32}, {"ligand": "NEtMe", "count": 1, "distances_Å": {"Pb–N": 2.142}, "bond_order": 0.77, "relaxed_force_constant_N_per_m": 191, "ligand's_intrinsic_charge_e": -0.32}, {"ligand": "NEtMe", "count": 1, "distances_Å": {"Pb–N": 2.13}, "bond_order": 0.78, "relaxed_force_constant_N_per_m": 208, "ligand's_intrinsic_charge_e": -0.32}], "angles_degrees": {"H–Pb–N": [108, 113], "N–Pb–N": [100, 108, 114]}, "centre's_charge_e": {"intrinsic": 1.08, "Bader": 1.54}, "dipole_moment_D": 0.77, "highest_filled_level_eV": -5.66, "orbital_gap_eV": 4.58, "zero_point_energy_kJ_per_mol": 880.5, "entropy_at_298_K_J_per_mol_K": 607, "strongest_harmonic_infrared_bands_[cm⁻¹,km/mol]": [[488, 154], [1770, 209], [2930, 202], [2938, 180], [3015, 114]], "atoms_Å": "Pb 0.000 0.000 0.000; H 0.070 -1.369 1.113; C 1.006 1.638 -2.860; C 2.083 1.208 -1.889; N 1.771 -0.042 -1.222; C 2.915 -0.558 -0.504; H 0.038 1.770 -2.368; H 1.270 2.588 -3.329; H 0.876 0.890 -3.644; H 3.019 1.052 -2.445; H 2.296 2.025 -1.177; H 3.351 0.150 0.222; H 2.655 -1.472 0.035; H 3.711 -0.816 -1.214; C 1.314 1.335 2.750; C 0.709 2.379 1.838; N -0.345 1.867 0.993; C -0.894 2.903 0.148; H 0.540 0.825 3.326; H 1.875 0.580 2.189; H 2.015 1.796 3.447; H 0.271 3.177 2.458; H 1.511 2.865 1.254; H -1.406 3.650 0.769; H -1.625 2.488 -0.547; H -0.133 3.440 -0.442; C -2.388 -0.632 -3.600; C -1.540 -1.004 -2.394; N -1.683 -0.052 -1.305; C -2.932 -0.199 -0.588; H -2.228 -1.345 -4.412; H -3.454 -0.634 -3.365; H -2.121 0.365 -3.955; H -0.490 -1.029 -2.700; H -1.797 -2.029 -2.074; H -2.976 0.505 0.246; H -3.780 0.030 -1.243; H -3.096 -1.214 -0.187"}}, {"species": "MeN=CHMe", "name": "N-methylethanimine", "formula": "C3H7N", "smiles": "CC=NC", "spin": "singlet"}], "run_times": ["search over shapes, conformers and spins, with the learned potential OrbMol-v2, 3 runs (11 to 49 atoms): 27 to 895 s each on 4 vCPUs (AMD EPYC).", "PBE0-D3(BJ) relaxations and vibrations, in the DFT code (49 atoms): 1,229 s on 32 vCPUs (Intel Xeon).", "single points in four functionals, with PBE0's charges and bond orders, in the DFT code (49 atoms): 306 s on 32 vCPUs (AMD EPYC).", "PBE0-D3(BJ) relaxations and vibrations, in the DFT code (38 atoms): 822 s on 16 vCPUs (AMD EPYC).", "single points in four functionals, with PBE0's charges and bond orders, in the DFT code (38 atoms): 285 s on 16 vCPUs (AMD EPYC).", "PBE0-D3(BJ) relaxations and vibrations, in the DFT code (11 atoms): 15 s on 4 vCPUs (AMD EPYC).", "single points in four functionals, with PBE0's charges and bond orders, in the DFT code (11 atoms): 34 s on 4 vCPUs (AMD EPYC).", "PBE0 single points without and with spin–orbit coupling, in the DFT code, 2 runs (38 to 49 atoms): 54 to 61 s each on 16 vCPUs (Intel Xeon).", "PBE0 single points without and with spin–orbit coupling, in the DFT code (11 atoms): 4 s on 4 vCPUs (AMD EPYC).", "search for the saddle point, with the learned potential OrbMol-v2 (49 atoms): 4,065 s on 4 vCPUs (AMD EPYC).", "PBE0-D3(BJ) saddle search and vibrations, in the DFT code (49 atoms): 460 s on 32 vCPUs (AMD EPYC).", "ωB97M-V saddle search, relaxations and vibrations, in the DFT code (49 atoms): 20 s on one H200."]}